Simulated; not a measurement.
{"formula": "Zr2Ni2GaSb", "space_group": "I-42d", "property": "elastic stiffness", "method": {"name": "r²SCAN, from the stresses under strains of about 1% with the atoms relaxed, at 0 K", "program": "dft", "known_error": "In our tests of r²SCAN on semiconductors and insulators without moments, the bulk modulus was typically 6% from the measured one (167 crystals), and the shear modulus 4%, mostly too high (57)."}, "notes": ["The constants are the independent ones, in Voigt's notation, with x along a and y in the plane of a and b.", "The first three moduli are a polycrystal's, as Hill's means of Reuss's and Voigt's bounds, and they give the sound speeds and the Debye temperature. The hydrostatic bulk modulus is a single crystal's, in the limit of zero pressure. The minimum conductivity is Cahill's estimate of what vibrations alone would carry in the same solid fully disordered, at high temperature, and isn't the crystal's.", "An elastically stable crystal can still have unstable vibrations.", "The values leave out spin–orbit coupling.", "The remaining notes are on the crystal's structure and ground state.", "In an intermetallic compound, boride, carbide or silicide of a transition metal, the gap in r²SCAN can be too wide as well as too narrow."], "values": {"bulk_modulus_GPa": 136, "shear_modulus_GPa": 81.4, "young_modulus_GPa": 204, "poisson_ratio": 0.25, "elastically_stable": true, "elastic_constants_GPa": {"C11": 256, "C12": 77.3, "C13": 76.3, "C33": 252, "C44": 76.4, "C66": 77.2}, "density_g_per_cm3": 7.55, "hydrostatic_bulk_modulus_GPa": 136, "bulk_modulus_bounds_GPa": [136, 136], "shear_modulus_bounds_GPa": [81.2, 81.6], "universal_anisotropy_index": 0.03, "bulk_over_shear_modulus": 1.67, "young_moduli_along_x_y_z_GPa": [221, 221, 217], "linear_compressibilities_along_x_y_z_per_TPa": [2.43, 2.43, 2.5], "longitudinal_sound_speed_km_per_s": 5.69, "transverse_sound_speed_km_per_s": 3.28, "mean_sound_speed_km_per_s": 3.65, "debye_temperature_K": 414, "minimum_lattice_thermal_conductivity_W_per_m_K": 0.99}, "structure": {"cell": {"a": 6.005, "c": 11.986}, "sites": [["Zr", "8c", 0, 0, 0.2427], ["Ni", "8d", 0.2495, 0.25, 0.125], ["Ga", "4a", 0, 0, 0], ["Sb", "4b", 0, 0, 0.5]], "relaxed_in": "r²SCAN", "starting_structure": "a calculated one from the Open Quantum Materials Database"}, "ground_state": {"method": "r²SCAN", "program": "dft", "energy_above_hull_meV_per_atom": 0, "magnetic_order": "none"}, "run_times": {"this_property": ["r²SCAN relaxation in a fixed cell for the elastic constants, 4 runs (12 atoms, 245 k-points, 4 steps): 27 to 43 s each on 16 vCPUs (AMD EPYC), summing to 2.5 min."]}}